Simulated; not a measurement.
{"step": "Si–Si + HCl → Si–Cl + H–Si", "site": "one of the stack's own Si–Si bonds", "place": "1.2 Å into the Si from interface 1, Si(001) under nitrided SiO₂", "stack": "nitrided SiO₂ on Si(001)", "series": ["the reactions of one bond (at Si128–Si129, one of the stack's own Si–Si bonds) in a stack of nitrided SiO₂ on Si(001), by the reagent"], "model": "The clean cell has 262 atoms and is 12.2 × 12.2 Å in the plane. It repeats 18 Å of Si and 12 Å of amorphous SiO₂, with no vacuum. In the plane the Si has r²SCAN's lattice constant (a = 5.444 Å). The film is one small, fully bonded network of about 2.3 g/cm³, which stands in for the glass. It has six N atoms near interface 1 and three near interface 2, but its band edges and permittivity are taken as the pure oxide's. The channel's atoms with one, two and three bonds to O or N number 4, 4 and 2 at interface 1, and 4, 6 and 1 at interface 2. The cell is one of 48 networks that were annealed by switching bonds under a model of springs, with five H atoms on chosen sorts of site. The learned potential PET-MAD relaxed the lowest, and r²SCAN chose among eight for a low energy, a clean gap, a small field in the channel and a usual density. The cell was aged until 47 anneals and pushes with PET-MAD proposed nothing that r²SCAN put 0.01 eV lower. r²SCAN then relaxed its atoms and its period. A real interface has many local structures, and this is only one.", "method": "Plane-wave PAW DFT in our DFT code, with waves that fade out about a cutoff of 510 eV and end at 561, the one k-point (¼, ¼, ¼) and 0.01 eV of Gaussian smearing. A model of springs sketched routes for this step, with its possible partners and the sides from which they meet. PET-MAD and another learned potential followed those, and proposed 5 routes. The meta-GGA r²SCAN took a single point at each one's top, and relaxed the ends of each, with all atoms free in a fixed lattice. It ran a climbing-image nudged elastic band of five inner images on 2 of them, and the one with about the lowest top is given, with a preference for the named bonds and for low ends. That path dipped under an end, so it was run again from the dip. The screened hybrid HSE06 then relaxed that route's ends and band again. The values in the double range-separated hybrid HISS are single points on HSE06's structures. The values in r²SCAN+rVV10 and the GGA RPBE are single points on r²SCAN's structures. The periodic images of each stage's fitted dipole are removed by this study's own model of layered dielectrics. Every functional's start, top and end were solved with a search for lower electronic states. This is one step at one site of one model, and another mechanism can be lower. The energies have no vibrations, tunnelling or temperature.", "known_errors": "Against 10 measured activation energies of H₂'s reaction with dangling bonds and of the H's loss, with zero-point terms, HSE06 was 0.35 eV off on average (16% of their size). That missed our marks, but beat predicting no change between like cases. The others' mean misses were: HISS 0.36 eV (17%), r²SCAN 0.39 eV (18%). At the Si and Ge of a channel, its barriers counted from H₂ in the gas were on average 0.33 eV too low (21%), and its energies to free an H atom 0.48 eV too high (18%). Some of the measured barriers count from H₂ dissolved in the oxide, which could move that first error by 0.1 eV (6%) either way. Those are all in Si, SiGe, SiC or SiO₂, and no other material's, passivant's or step's energy was checked. In 162 cases drawn at random, a wider search from another seed found a top over 0.1 eV lower in r²SCAN for 11, by up to 1.05 eV (65% of its barrier). In 124 cases, VASP's r²SCAN barrier on the same structures differed by 0.01 eV on average (0.9%).", "notes": ["In HSE06 the path passes a well of at least 0.62 eV, so it is more than one step, and only one of its tops was climbed.", "In r²SCAN the path passes a well of at least 0.54 eV, so it is more than one step, and only one of its tops was climbed."], "conventions": "The reaction energy is the end's less the start's. Each is this route's own local minimum, with the reactants or the products side by side, and their lowest form can lie well under it. Atoms keep their numbers in the clean stack, but for added ones and the site's own H, which follow those, and z runs across the layers. Each near atom is given in one periodic image, so a bond may cross the cell's edge. An IAO charge is an atom's charge in our DFT code's intrinsic atomic orbitals.", "bonds_in_HSE06": {"broken": ["Si128–Si129", "Cl263–H264"], "formed": ["Si128–Cl263", "Si129–H264"]}, "barrier_eV": {"HSE06": 1.81, "HISS": 1.93, "r²SCAN": 1.61, "r²SCAN+rVV10": 1.55, "RPBE": 1.93}, "reverse_barrier_eV": {"HSE06": 1.73, "HISS": 1.96, "r²SCAN": 1.61, "r²SCAN+rVV10": 1.59, "RPBE": 1.46}, "reaction_energy_eV": {"HSE06": 0.08, "HISS": -0.03, "r²SCAN": 0.0, "r²SCAN+rVV10": -0.04, "RPBE": 0.47}, "eV over the neutral site alone and HCl in the gas": {"start": {"HSE06": 0.04, "HISS": 0.01, "r²SCAN": -0.13, "r²SCAN+rVV10": -0.37, "RPBE": 0.28}, "top": {"HSE06": 1.85, "HISS": 1.94, "r²SCAN": 1.49, "r²SCAN+rVV10": 1.18, "RPBE": 2.21}, "end": {"HSE06": 0.13, "HISS": -0.02, "r²SCAN": -0.12, "r²SCAN+rVV10": -0.42, "RPBE": 0.76}}, "agreement_of_the_functionals": {"spread_of_the_barrier": "0.38 eV, or 21% of HSE06's barrier", "all_give_the_reaction_energy_one_sign": false}, "paths": {"HSE06": {"distance_along_it_angstrom": [0.0, 2.6, 4.13, 6.38, 8.68, 10.3, 12.12], "uncorrected_energy_eV": [0.0, 0.56, 0.62, 1.8, 1.18, 1.81, 0.08], "lengths_angstrom": {"Si128–Si129": [2.52, 2.51, 2.51, 2.47, 2.48, 3.03, 4.23], "Si128–Cl263": [6.31, 4.17, 3.41, 2.96, 3.09, 2.29, 2.14], "Si129–H264": [5.69, 4.34, 3.28, 1.76, 1.69, 1.64, 1.51], "Cl263–H264": [1.29, 1.3, 1.28, 1.88, 3.71, 4.25, 4.31]}}, "r²SCAN": {"distance_along_it_angstrom": [0.0, 2.4, 4.45, 6.73, 8.71, 10.3, 12.06], "uncorrected_energy_eV": [0.0, 0.45, 0.53, 1.43, 0.89, 1.61, 0.0], "lengths_angstrom": {"Si128–Si129": [2.52, 2.52, 2.53, 2.45, 2.49, 3.04, 4.2], "Si128–Cl263": [6.29, 4.37, 3.37, 2.93, 3.1, 2.33, 2.15], "Si129–H264": [5.7, 4.42, 2.93, 1.64, 1.7, 1.63, 1.51], "Cl263–H264": [1.29, 1.3, 1.28, 2.32, 3.75, 4.28, 4.37]}}}, "hydrogen's_vibrations_in_r²SCAN": {"moving_atoms_with_all_others_held": ["H264"], "harmonic_modes_per_cm": {"start": [295, 447, 2774], "top": [559, 803, 1541], "end": [645, 816, 2010]}, "note": "The top's unstable mode needs atoms that are held here, so it isn't among these, and the top's zero-point term keeps a mode too many.", "zero_point_energy_to_add_eV": {"barrier": {"H": -0.038, "D": -0.027}, "reverse_barrier": {"H": -0.035, "D": -0.025}, "reaction_energy": {"H": -0.003, "D": -0.002}}}, "rates": {"about": "Estimates as (kT/h) exp(−barrier/kT), with any zero-point term above, and with no entropy or tunnelling. They are for atoms that already lie as at that end, so the supply of a reactant isn't in them. A barrier under 0.15 eV has none, nor has a path with no top between its ends, or an end that is held or that lies over a dip. The isotope ratio is from the harmonic partition functions of the modes above. An error of 0.1 eV is a factor of 18 at 125 °C, and of 6 at 400 °C.", "forward at 125 °C": {"log10_per_second": {"HSE06": -9.5, "HISS": -11.0, "r²SCAN": -7.0, "r²SCAN+rVV10": -6.2, "RPBE": -11.0}, "spread_in_decades": 4.8, "rate_over_that_with_D_for_every_moving_H": 1.6}, "forward at 400 °C": {"log10_per_second": {"HSE06": -0.1, "HISS": -1.0, "r²SCAN": 1.4, "r²SCAN+rVV10": 1.8, "RPBE": -1.0}, "spread_in_decades": 2.8, "rate_over_that_with_D_for_every_moving_H": 1.3}, "reverse at 125 °C": {"log10_per_second": {"HSE06": -8.5, "HISS": -11.4, "r²SCAN": -7.0, "r²SCAN+rVV10": -6.8, "RPBE": -5.1}, "spread_in_decades": 6.3, "rate_over_that_with_D_for_every_moving_H": 1.3}, "reverse at 400 °C": {"log10_per_second": {"HSE06": 0.5, "HISS": -1.3, "r²SCAN": 1.4, "r²SCAN+rVV10": 1.5, "RPBE": 2.5}, "spread_in_decades": 3.8, "rate_over_that_with_D_for_every_moving_H": 1.1}}, "electrons_in_HSE06": {"gap of Si, eV": 1.13, "start": {"iao_charges": {"Cl263": -0.24, "H264": 0.23, "Si128": 0.41, "Si129": 0.53}, "localised orbitals over the valence edge of Si": [{"eV": -3.23, "spin": "both", "filling": 1.0, "largest_shares": {"Cl263": 0.55}}]}, "top": {"iao_charges": {"Cl263": -0.31, "H264": -0.09, "Si128": 0.65, "Si129": 0.47}}, "end": {"iao_charges": {"Cl263": -0.28, "H264": -0.17, "Si128": 0.69, "Si129": 0.7}}}, "ends_in_HSE06": {"start": [{"atom": "Cl263", "bonds_angstrom": {"H264": 1.285}}, {"atom": "H264", "bonds_angstrom": {"Cl263": 1.285}}, {"atom": "Si128", "bonds_angstrom": {"N142": 1.764, "Si117": 2.35, "Si112": 2.375, "Si129": 2.515}, "bond_angles_degrees": [102.7, 103.8, 104.7, 108.1, 115.4, 120.7]}, {"atom": "Si129", "bonds_angstrom": {"O240": 1.679, "Si119": 2.355, "Si118": 2.355, "Si128": 2.515}, "bond_angles_degrees": [103.4, 105.0, 108.7, 108.7, 109.7, 120.8]}], "end": [{"atom": "Cl263", "bonds_angstrom": {"Si128": 2.138}}, {"atom": "H264", "bonds_angstrom": {"Si129": 1.507}}, {"atom": "Si128", "bonds_angstrom": {"N142": 1.74, "Cl263": 2.138, "Si112": 2.359, "Si117": 2.359}, "bond_angles_degrees": [85.7, 94.7, 103.5, 109.9, 126.6, 137.8]}, {"atom": "Si129", "bonds_angstrom": {"H264": 1.507, "O240": 1.646, "Si118": 2.339, "Si119": 2.352}, "bond_angles_degrees": [98.0, 99.7, 99.8, 112.5, 114.4, 125.6]}]}, "near_atoms_in_HSE06_angstrom": {"start": {"H264": [4.5, -0.92, 5.28], "Si129": [1.02, -1.37, 0.8], "Si118": [-0.94, -1.42, -0.51], "O240": [0.68, -0.57, 2.23], "Si106": [-1.58, 0.47, -1.75], "Si119": [2.69, -0.22, -0.39], "Si115": [-2.18, 2.27, -0.38], "Si109": [2.07, 1.64, -1.74], "Si126": [-0.42, 3.2, 0.86], "Si174": [0.04, -1.08, 3.63], "Si120": [1.44, 3.51, -0.49], "Si165": [0.06, 2.91, 3.15], "Cl263": [5.3, -1.85, 5.68], "O228": [-0.14, -2.68, 3.41], "Si128": [1.77, -3.77, 0.82], "Si117": [0.18, -4.82, -0.57], "Si184": [2.01, 1.04, 4.84], "Si112": [3.84, -3.73, -0.34], "Si157": [0.13, -4.28, 3.22], "N142": [1.62, -4.6, 2.37], "O246": [3.54, 0.59, 4.44], "O252": [5.21, -1.38, 1.41], "Si158": [4.66, 1.47, 3.65], "H132": [2.44, 5.69, 1.05], "Si160": [2.85, -5.37, 3.34], "O191": [-6.01, 1.22, 4.18], "O195": [4.25, -5.49, 2.52], "O244": [2.03, -0.76, 7.47], "O192": [5.8, -4.95, 4.56], "O260": [4.22, 0.69, 7.78], "O186": [-4.85, -4.06, 6.46]}, "top, those over 0.1 Å from the start": {"H264": [0.0, 0.0, 0.0], "Si129": [0.94, -1.07, 0.82], "Si118": [-1.01, -1.36, -0.56], "O240": [0.45, -0.42, 2.28], "Si106": [-1.65, 0.5, -1.82], "Cl263": [2.81, -2.23, 2.28], "Si128": [1.96, -3.92, 0.98], "Si117": [0.23, -4.74, -0.46], "N142": [1.58, -4.85, 2.41], "O252": [5.43, -1.32, 1.33], "Si160": [2.85, -5.48, 3.42]}, "end, those over 0.1 Å from the start": {"H264": [0.2, 1.21, 0.47], "Si129": [0.64, -0.21, 0.72], "O240": [0.43, -0.28, 2.36], "Si109": [2.12, 1.7, -1.8], "Cl263": [2.41, -2.28, 1.73], "O228": [-0.09, -2.7, 3.32], "Si128": [2.0, -4.2, 0.9], "Si112": [3.94, -3.86, -0.4], "N142": [1.59, -4.93, 2.42], "O246": [3.53, 0.5, 4.4], "O252": [5.29, -1.38, 1.32], "H132": [2.54, 5.65, 1.0], "Si160": [2.86, -5.51, 3.44], "O195": [4.24, -5.57, 2.6]}}, "other_routes_in_r²SCAN": ["Its top lies 0.47 eV under the given one's, and in it Si129–H264 also forms."], "run_times": ["r²SCAN relaxation in our DFT code (262 atoms): 54 s on 16 vCPUs (AMD EPYC).", "r²SCAN single point with a search for lower states in our DFT code, 4 runs (262 to 264 atoms): 115 to 438 s each on 16 vCPUs (AMD EPYC, AMD EPYC 9755, Intel Xeon).", "sketches of the reaction's routes from a model of springs: 3 s on 2 vCPUs (Intel Xeon).", "searches for saddles and their ends with a learned potential, and not DFT (264 atoms): 32 s on one shared H100.", "r²SCAN single point in our DFT code, 5 runs (264 atoms): 37 to 193 s each on 16 vCPUs (AMD EPYC, Intel Xeon).", "r²SCAN relaxation of a reaction's end in our DFT code, 12 runs (264 atoms): 79 to 564 s each on 16 vCPUs (AMD EPYC, AMD EPYC 9755, Intel Xeon).", "search of the reaction's routes with the learned potential PET-MAD (264 atoms): 906 s on 16 vCPUs (AMD EPYC).", "r²SCAN elastic band in our DFT code, 3 runs (264 atoms): 2,159 to 3,520 s each on 16 vCPUs (AMD EPYC 9755, Intel Xeon).", "HSE06 relaxation in our DFT code (262 atoms): 19 s on one H200.", "HSE06 single point with a search for lower states in our DFT code (262 atoms): 33 s on one H200.", "HSE06 relaxation of a reaction's end in our DFT code, 2 runs (264 atoms): 15 s each on one H100.", "HSE06 elastic band in our DFT code (264 atoms): 139 s on one H100.", "HSE06 single point with a search for lower states in our DFT code, 3 runs (264 atoms): 645 to 1,070 s each on 32 vCPUs (AMD EPYC, Intel Xeon).", "HISS single point with a search for lower states in our DFT code, 3 runs (264 atoms): 872 to 1,289 s each on 32 vCPUs (AMD EPYC, Intel Xeon).", "HISS single point with a search for lower states in our DFT code (262 atoms): 62 s on one H200.", "RPBE single point with a search for lower states in our DFT code, 4 runs (262 to 264 atoms): 96 to 266 s each on 16 vCPUs (AMD EPYC, AMD EPYC 9755, Intel Xeon).", "r²SCAN+rVV10 single point with a search for lower states in our DFT code, 4 runs (262 to 264 atoms): 92 to 348 s each on 16 vCPUs (AMD EPYC, AMD EPYC 9755, Intel Xeon).", "r²SCAN displacements of hydrogen in our DFT code, 3 runs (264 atoms): 216 to 401 s each on 16 vCPUs (AMD EPYC 9755, Intel Xeon)."]}